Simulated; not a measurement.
{"formula": "TlGaUCl6", "space_group": "P-31c", "property": "magnetic ground state among collinear orders", "method": {"name": "r²SCAN+U (U = 1 eV on uranium)", "program": "dft", "known_error": "On oxides and halides of Ce and uranium we have tested it on only two measured magnets, which are too few to give its error."}, "notes": ["The moments are spins alone, and a site's is that within a sphere whose radius is about 0.4 of its atom's shortest bond.", "The values with spin–orbit coupling rest on a further run, with no atom moved and the spins started along c. All the others leave it out. A small change in an actinide's spin doesn't show that the coupling matters little.", "The moments on uranium are the spins alone, without the orbital moment, which opposes the spin and is usually as large or larger. The real moments on uranium, and their order, may be quite different, or they may vanish.", "In our tests on UO₂, CeO₂ and CeF₃, the gap in r²SCAN+U was about 1 to 3 eV too narrow (against the measured gaps in Chen and Kaltsoyannis, J. Phys. Chem. C 126, 11426, 2022; Lukens et al., Chemical Science, 2023; and Itoh et al., Journal of Luminescence, 2009).", "With spin–orbit coupling a gap in r²SCAN+U is usually too narrow, so it needn't be nearer the real one than the gap without."], "caution": "Some of these results are doubtful; see the notes after them.", "values": {"magnetic_order": "ferromagnetic", "kind_of_order_is_decided_in_this_method": false, "net_moment_μB_per_formula_unit": 2.0, "magnetisation_T": 0.075, "site_moments_μB": {"U": 1.89}, "with_spin_orbit": {"sizes_of_spin_moments_μB": {"U": 1.78}, "net_spin_moment_μB_per_formula_unit": 1.9}, "without_it_on_the_same_k_points": {"sizes_of_spin_moments_μB": {"U": 1.89}, "net_spin_moment_μB_per_formula_unit": 2.0}}, "structure": {"cell": {"a": 7.46, "c": 12.837}, "sites": [["Tl", "2b", 0, 0, 0], ["Ga", "2c", "1/3", "2/3", 0.25], ["U", "2d", "2/3", "1/3", 0.25], ["Cl", "12i", 0.0356, 0.384, 0.6324]], "relaxed_in": "r²SCAN+U (U = 1 eV on uranium)", "starting_structure": "a calculated one from the Alexandria database"}, "ground_state": {"method": "r²SCAN+U", "program": "dft", "energy_above_hull_meV_per_atom": 122}, "notes_on_the_results": {"notes": ["The magnetic order is undecided, since the lowest states are too close to rank with confidence. One of them has opposed spins and no net moment, and the values are for another. The spins lie 7.5 Å or more apart and hardly couple, so they would be paramagnetic at all but the lowest temperatures.", "This is the lowest state found from seven collinear starts. The gap depends on the order: in r²SCAN+U and on the same k-points, another state, with opposed spins and no net moment, has a gap that is 0.13 eV wider.", "The electrons with a U may settle in several states, and this is the lowest that a search found in this cell."]}}